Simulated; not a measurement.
{"series": "Knocking atoms off α-cristobalite SiO₂(101) with 4.9 F per nm², then modified (added HF: 1 in the cell, or 0.6 per nm²), along the normal", "what_changes": "the kicked atoms", "about": "These values are gathered from the members' own records, and the series may have further members that aren't given here. A pair of members is compared in the methods that have both. The methods disagree on it if two put it in opposite orders, each by more than any stated margin, and it's otherwise too close to tell if one is within that margin. Signs are counted likewise. A percentage is null where the mean size is within the margin. Agreement between methods doesn't show that they're right.", "quantities": [{"quantity": "the least kick that takes it off, in eV", "methods_and_checks": ["Molecular dynamics in r²SCAN in VASP, on few k-points, with each threshold found to within 3%. Where surfaces are compared, each has one site, chosen for its few bonds to the host, and beside a foreign atom if any is. It needn't be the easiest site. A group's atoms all get the same velocity, and the threshold for a recoil of just one of them could be quite different. A sample was searched again in other functionals. Three thresholds in r²SCAN were checked against electron-beam damage. A threshold's largest part is the energy to free an atom, which was checked by 24 elements' cohesive energies, without zero-point or spin–orbit terms. In r²SCAN those are a mean of 0.36 eV (6%) off, and the differences between elements 0.51 eV (25%), of which 94% have the right sign. The three thresholds meet the marks that were set beforehand, and those differences miss theirs, of 20%. Neither check has a surface of this sort, so it's unchecked."], "members": [{"member": "H from atom 105, with 1 bond to O", "r²SCAN": 6.41}, {"member": "OH from atom 66, with 1 bond to Si", "r²SCAN": 8.0}, {"member": "Si from atom 90, with 4 bonds to F and O", "note": "SiF(OH) leaves. Its own record lists doubts.", "r²SCAN": 19.8}, {"member": "SiF(OH) from atom 90, with 2 bonds to O", "note": "SiFO(OH) leaves.", "r²SCAN": 16.5}]}, {"quantity": "the frozen removal energy, in eV", "methods_and_checks": ["In VASP, on few k-points. The energy to take the kicked atoms far away with every atom frozen, theirs and the slab's, as single points on the r²SCAN structure. The slab and the free atoms are each neutral, and each the lowest that a few starting spins led to. The other methods start from r²SCAN's electronic states, and only rVV10 has long-range dispersion. Nothing relaxes, so it's more than a desorption energy. It can't be measured."], "members": [{"member": "H from atom 105, with 1 bond to O", "r²SCAN": 5.57, "r²SCAN+rVV10": 5.59, "PBEsol": 5.87, "RPBE": 5.42, "HSE06": 5.58}, {"member": "OH from atom 66, with 1 bond to Si", "r²SCAN": 5.98, "r²SCAN+rVV10": 6.05, "PBEsol": 6.27, "RPBE": 5.6, "HSE06": 5.93}, {"member": "Si from atom 90, with 4 bonds to F and O", "note": "Its own record lists doubts.", "r²SCAN": 21.91, "r²SCAN+rVV10": 22.03, "PBEsol": 22.07, "RPBE": 20.23, "HSE06": 21.83}, {"member": "SiF(OH) from atom 90, with 2 bonds to O", "r²SCAN": 10.75, "r²SCAN+rVV10": 10.96, "PBEsol": 10.65, "RPBE": 9.5, "HSE06": 10.5}], "agreement": {"margin": 0.1, "all methods": {"on_each_member's_sign": {"agree": 4, "disagree": 0}, "on_each_pair's_order": {"agree": 6, "disagree": 0}}, "r²SCAN+rVV10 against r²SCAN": {"on_each_member's_sign": {"agree": 4, "disagree": 0}, "on_each_pair's_order": {"agree": 6, "disagree": 0}, "mean_difference": 0.105, "mean_absolute_difference_as_percent_of_the_mean_size": 1.0, "mean_absolute_difference_in_changes_between_members_as_percent_of_their_mean_size": 1.2}, "PBEsol against r²SCAN": {"on_each_member's_sign": {"agree": 4, "disagree": 0}, "on_each_pair's_order": {"agree": 6, "disagree": 0}, "mean_difference": 0.162, "mean_absolute_difference_as_percent_of_the_mean_size": 1.9, "mean_absolute_difference_in_changes_between_members_as_percent_of_their_mean_size": 2.5}, "RPBE against r²SCAN": {"on_each_member's_sign": {"agree": 4, "disagree": 0}, "on_each_pair's_order": {"agree": 6, "disagree": 0}, "mean_difference": -0.865, "mean_absolute_difference_as_percent_of_the_mean_size": 7.8, "mean_absolute_difference_in_changes_between_members_as_percent_of_their_mean_size": 10.2}, "HSE06 against r²SCAN": {"on_each_member's_sign": {"agree": 4, "disagree": 0}, "on_each_pair's_order": {"agree": 6, "disagree": 0}, "mean_difference": -0.0925, "mean_absolute_difference_as_percent_of_the_mean_size": 0.9, "mean_absolute_difference_in_changes_between_members_as_percent_of_their_mean_size": 1.5}}}]}